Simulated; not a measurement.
{"formula": "ScZr2NiCu2In3", "space_group": "Amm2", "property": "orbital make-up of the electronic states", "method": {"name": "r²SCAN, with Löwdin's projections of the states", "program": "our DFT code", "known_error": "In our tests on 61 crystals, our DFT code and VASP agreed within 0.05 eV on a centre and 1 point on a share nine times in ten, but another choice of orbitals often changes a share by 10 to 60% of itself, and typically moves a centre by 0.1 eV, or by 0.3 for an early metal's d and 0.7 for a metal's p."}, "notes": ["Our DFT code projects the states on free atoms' orbitals, made orthogonal by Löwdin's method, and our own script averages over energy, so counts and shares are approximate.", "A shell's centre is the mean energy of the middle 80% of its filled states, over all its element's atoms, and its marks are the means around their 10% and 90% points. Its count includes its share of the bonds, so a formally empty shell has one too.", "Energies are from the Fermi level, and states are counted down to −12 eV, or −17 for Sc 3d, Zr 4d, In 5s and In 5p. A shell may have gaps between its marks, so its centre is a mean and needn't be a level. Weight in a distant band can pull a mark far out, and the centre too.", "Densities of states are of both spins, and are converged to about 5%, except beside narrow peaks and in dips. Those at the Fermi level are averaged over about 0.1 eV, so beside a steep edge they take in its tail.", "The rest of the states lies in shells that aren't named, such as most elements' outer s, or in no orbital, as between the atoms. Most metals' empty p shells aren't projected on, so their neighbours' counts and shares take in part of that weight.", "The d shell of Sc is wide enough to take in part of the neighbours' states, so its weight in the filled states and at the Fermi level can be too high.", "These states are calculated without spin–orbit coupling, which would split In 5p."], "caution": "The crystal's structure or ground state is in some doubt; see the notes after the results.", "structure": {"cell": {"a": 3.57, "b": 12.537, "c": 7.284}, "sites": [["Sc", "2a", 0, 0, 0], ["Zr", "4d", 0, 0.199, 0.4038], ["Ni", "2a", 0, 0, 0.5973], ["Cu", "4e", 0.5, 0.1665, 0.1005], ["In", "2b", 0.5, 0, 0.3371], ["In", "4e", 0.5, 0.1311, 0.7329]], "relaxed_in": "r²SCAN", "starting_structure": "a calculated one from the Open Quantum Materials Database"}, "values": {"filled_shells": {"Sc 3d": {"electrons_per_atom": 1.9, "centre_eV": -1.83, "lower_mark_eV": -5.0, "upper_mark_eV": -0.3}, "Zr 4d": {"electrons_per_atom": 3.1, "centre_eV": -1.94, "lower_mark_eV": -5.0, "upper_mark_eV": -0.3}, "Ni 3d": {"electrons_per_atom": 8.9, "centre_eV": -1.94, "lower_mark_eV": -2.9, "upper_mark_eV": -1.0}, "Cu 3d": {"electrons_per_atom": 9.6, "centre_eV": -3.42, "lower_mark_eV": -3.9, "upper_mark_eV": -2.7}, "In 5s": {"electrons_per_atom": 1.2, "centre_eV": -6.23, "lower_mark_eV": -8.4, "upper_mark_eV": -2.6}, "In 5p": {"electrons_per_atom": 2.5, "centre_eV": -2.82, "lower_mark_eV": -6.2, "upper_mark_eV": -0.6}}, "states_at_the_fermi_level_per_eV_per_atom": 0.47, "mean_states_per_eV_per_atom_in_ranges_from_the_fermi_level": {"−1.5 to 0 eV": 0.71, "−0.3 to 0 eV": 0.52, "0 to 0.3 eV": 0.42, "0 to 1.5 eV": 0.64}, "shares_at_the_fermi_level_percent": {"Zr 4d": 51, "Sc 3d": 14, "In 5p": 11, "Cu 3d": 8, "Ni 3d": 6, "In 5s": 1, "the rest": 9}, "states_at_the_fermi_level_per_eV_per_atom_of_its_element": {"Sc 3d": 0.61, "Zr 4d": 1.09, "Ni 3d": 0.27, "Cu 3d": 0.16, "In 5s": 0.01, "In 5p": 0.16}}, "ground_state": {"method": "r²SCAN", "program": "our DFT code", "energy_above_hull_meV_per_atom": 20, "magnetic_order": "ferromagnetic", "kind_of_order_is_decided_in_this_method": false}, "notes_on_the_results": {"notes": ["Within 1.5 eV of the Fermi level the density of states, per eV and atom and averaged over about 0.1 eV, is highest (1.14) at +0.95 eV. Within 1.5 eV of the Fermi level it is lowest (0.28) at +0.45 eV.", "The remaining notes are on the crystal's structure and ground state.", "The magnetic order is undecided, since the lowest states are too close to rank with confidence. DFT often gives a metal weak moments that the real one lacks, so this one's may not be real."]}, "run_times": {"this_property": ["Our DFT code, r²SCAN single point with density of states, 2 runs (9 atoms, 2,178-point k-mesh for the density of states, spin-polarised): 2.0 min (360 k-points) and 2.7 min (1,215 k-points) on 16 vCPUs (AMD EPYC)."]}}